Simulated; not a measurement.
{"subject": "InAs with Sb on 6.25% of the As sites (1.1×10²¹ cm⁻³)", "series": ["Dopants on 6.25% of the As sites of InAs (1.1×10²¹ cm⁻³)", "Sb on As in InAs"], "host": {"name": "InAs", "space_group": "F-43m", "conventional_vectors_ang": {"a": [6.082, 0.0, 0.0], "b": [0.0, 6.082, 0.0], "c": [0.0, 0.0, 6.082]}, "about": "Its lattice was relaxed beforehand in our DFT code, with r²SCAN+rVV10.", "conduction_edge_at": "Γ", "valence_edge_at": "Γ"}, "cell": {"about": "One neutral dopant in a periodic cell with the undoped lattice, so the dopants form an ordered array, all of them substitutional, with no pairs, clusters or compensating defects. It doesn't show whether so much can be dissolved, or how much of it would be active in a real sample. In particular, one neutral dopant can't form a negative DX centre by taking another's electron.", "formula": "In16As15Sb", "nearest_dopants_apart_ang": 10.5, "vectors_ang": [[-6.082, 6.082, 6.082], [6.082, -6.082, 6.082], [6.082, 6.082, -6.082]]}, "structure": {"method": "r²SCAN in VASP 6.6.1 (our patched build), on a k-mesh of 3×3×3, through Γ, with our own optimiser. PBEsol first relaxed 6 starts with no symmetry in a cell of 64 atoms: the dopant on its site, with its neighbours moved out or in, with a bond broken in either of two ways, and shaken. r²SCAN then relaxed the lowest few there, each with the symmetry that it nearly had, and the best once more with no symmetry and a bond stretched. The lowest, and up to three others that might be lower at this concentration, were then relaxed in this cell. A form with less symmetry is taken only if it's lower by about 0.03 eV. In r²SCAN, a dopant whose valence differs from the replaced atom's began with a moment, and unless one is given lost it, or was lower without it. A hybrid's own relaxation, which wasn't run, might trap a carrier that this leaves free.", "site": "As site, beside 4 In", "point_group": "-43m", "keeps_the_site's_symmetry": true, "dopant's_move_ang": 0.0, "bonds_ang": ["In 2.767", "In 2.767", "In 2.767", "In 2.767"], "the_replaced_atom's_bonds_ang": ["In 2.634", "In 2.634", "In 2.634", "In 2.634"], "atoms_near_the_dopant_ang": ["Sb 0.000 0.000 0.000", "In -1.598 1.597 1.597", "In -1.598 -1.597 -1.598", "In 1.597 -1.598 1.597", "In 1.598 1.598 -1.598"]}, "lattice_strain": {"method": "r²SCAN in VASP 6.6.1 (our patched build): the doped cell's stress, less the undoped cell's and corrected for the plane waves' cutoff and the forces left on its atoms, over the host's stiffness. This is the strain that would free the cell, to first order, averaged over the dopant's orientations. It includes the free carriers' own effect. The bands below are at the undoped lattice, and the gap's further change is the undoped host's under this strain, in r²SCAN.", "known_error": "Against measured lattices, for 17 dopants in Si, Ge, diamond, GaAs, GaSb and two oxides, the median error in the strain over the dopants' density was 0.25 Å³, or 9%, with every sign right, which passed our check. In those oxides, Nb's in SrTiO₃ was 1% too large, and Sn's in In₂O₃ 37% too small. It has no layered host.", "mean_linear_strain_percent": 0.45, "linear_strain_over_the_dopants'_density_ang3": 4.05, "gap's_further_change_eV": -0.074}, "bands": {"method": "Each method is a self-consistent run in VASP 6.6.1 (our patched build) on the structure above, with a Gaussian smearing of 0.08 eV and no spin–orbit coupling. Our own script unfolds its orbitals by projecting them on the host's Bloch states. A doped cell's band edge is where most of the weight of the host's edge state has gone, so the dopant's own states may lie in the gap beyond it. Where the dopant splits degenerate states, an edge or valley is the mean of those that fold onto one k-point of the cell. Changes are from the same cell with no dopant, and an edge's own shift is against the mean potential at the cores of the host's atoms beyond the dopant's neighbours. A share on an atom is that of the weight within all the atoms' spheres. Carriers count as free where over half of their orbital (or 35%, if that gives a whole number of them) lies on the host's few states nearest the edge, or nearly all on its nearest dozen, and the edge itself holds some. Two filled orbitals that share one such state evenly count as one. The plane waves reach 330 eV, with the PAW files As_GW, In_d_GW and Sb_GW. The array folds host states near the conduction edge onto each other, and the dopant's self-consistent potential mixes them. The scattering potential is the root-mean-square matrix element between those that first become nearly level, about 1.19 eV from the edge and 1.03 Å⁻¹ apart, times the cell's volume. Where a second band is nearly level at the same wavevector, the mean includes the element with it too, which may be zero by symmetry. In the Born approximation the rate of scattering between them goes as its square. It isn't a mobility, and says nothing of scattering between other states. It's left out where the dopant mixes them strongly with further levels.", "known_error": "For 11 isovalent dopants in tetrahedral hosts and In₂O₃, HSE06's change of gap, with the lattice free, always had the measured sign, and a median error of 0.02 eV, or 18% (15 to 34% in the meta-GGAs). It missed our check on the differences between one host's dopants. In our tests on F in ZnO and Al in Si, a cutoff of 620 eV with finer grids moved the meta-GGAs' change of gap, Fermi level and mass by at most 1%. For Al in 54 atoms of Si, a finer k-mesh moved HSE06's by 3%, 1% and under 1%. The array's shape matters. For 147 dopants in two shapes of cell, scaled to one concentration, r²SCAN's change of gap differed by a median of 0.012 eV (28% of it), and for one in ten by over 0.04 eV, or more than its own size. ", "HSE06, a screened hybrid": {"k_mesh": "2×2×2, shifted off Γ", "spin": "It was run without spin.", "outcome": "It gives no free carriers.", "undoped_gap_eV": 0.377, "gap_change_eV": 0.033, "conduction_edge": {"shift_eV": 0.097, "weight_kept_percent": 98, "on_the_dopant_percent": 2.8}, "valence_edge": {"shift_eV": 0.064, "weight_kept_percent": 97, "on_the_dopant_percent": 10.0}, "gap_between_the_cell's_filled_and_empty_bands_at_the_k_points_run_eV": 0.41, "conduction_band_at_the_level_that_one_electron_for_each_dopant_would_reach": {"slope_over_the_undoped_band's": 1.0, "at_each_pair_of_k_points": [1.01, 0.99, 1.0, 1.0], "with_only_the_seven_nearest_put_down_to_the_array": 0.99, "with_the_array's_own_slowing": 0.98, "weight_kept_percent": 96, "on_the_dopant_percent": 2.7, "mostly_in_its_shell": "p", "on_the_replaced_atom_when_undoped_percent": 3.0}, "scattering_potential_for_electrons_eV_ang3": 48.0}, "r²SCAN, a meta-GGA": {"k_mesh": "6×6×6, shifted off Γ", "spin": "It was run without spin.", "outcome": "It gives no free carriers.", "gap_change_eV": 0.031, "conduction_edge": {"shift_eV": 0.094, "weight_kept_percent": 98, "on_the_dopant_percent": 2.5}, "valence_edge": {"shift_eV": 0.062, "weight_kept_percent": 97, "on_the_dopant_percent": 10.0}, "conduction_band_at_the_level_that_one_electron_for_each_dopant_would_reach": {"slope_over_the_undoped_band's": 1.0, "at_each_pair_of_k_points": [1.01, 0.99, 1.0, 1.0], "with_only_the_seven_nearest_put_down_to_the_array": 0.99, "with_the_array's_own_slowing": 0.98, "weight_kept_percent": 96, "on_the_dopant_percent": 2.6, "mostly_in_its_shell": "p", "on_the_replaced_atom_when_undoped_percent": 2.8}, "scattering_potential_for_electrons_eV_ang3": 48.0}, "TASK, a meta-GGA made for band gaps": {"k_mesh": "6×6×6, shifted off Γ", "spin": "It was run without spin.", "outcome": "It gives no free carriers.", "gap_change_eV": 0.02, "conduction_edge": {"shift_eV": 0.091, "weight_kept_percent": 98, "on_the_dopant_percent": 2.7}, "valence_edge": {"shift_eV": 0.071, "weight_kept_percent": 97, "on_the_dopant_percent": 10.0}, "conduction_band_at_the_level_that_one_electron_for_each_dopant_would_reach": {"slope_over_the_undoped_band's": 1.0, "at_each_pair_of_k_points": [1.01, 0.99, 0.99, 0.99], "with_only_the_seven_nearest_put_down_to_the_array": 0.99, "with_the_array's_own_slowing": 0.98, "weight_kept_percent": 97, "on_the_dopant_percent": 2.8, "mostly_in_its_shell": "p", "on_the_replaced_atom_when_undoped_percent": 3.1}, "scattering_potential_for_electrons_eV_ang3": 48.0}, "LAK, a meta-GGA made for gaps and bonding": {"k_mesh": "6×6×6, shifted off Γ", "spin": "It was run without spin.", "outcome": "It gives no free carriers.", "gap_change_eV": 0.018, "conduction_edge": {"shift_eV": 0.088, "weight_kept_percent": 98, "on_the_dopant_percent": 2.7}, "valence_edge": {"shift_eV": 0.07, "weight_kept_percent": 97, "on_the_dopant_percent": 11.0}, "gap_between_the_cell's_filled_and_empty_bands_at_the_k_points_run_eV": 0.607, "conduction_band_at_the_level_that_one_electron_for_each_dopant_would_reach": {"slope_over_the_undoped_band's": 1.0, "at_each_pair_of_k_points": [1.01, 0.99, 1.0, 1.0], "with_only_the_seven_nearest_put_down_to_the_array": 0.99, "with_the_array's_own_slowing": 0.97, "weight_kept_percent": 96, "on_the_dopant_percent": 2.5, "mostly_in_its_shell": "p", "on_the_replaced_atom_when_undoped_percent": 2.9}, "scattering_potential_for_electrons_eV_ang3": 46.0}}, "run_times": ["PBEsol relaxation of a doped cell in VASP, 6 runs (64 atoms): 209 to 780 s each on 8 vCPUs (AMD EPYC, Intel Xeon).", "r²SCAN relaxation of a doped cell in VASP (64 atoms): 657 s on 16 vCPUs (AMD EPYC).", "r²SCAN relaxation of a doped cell in VASP (64 atoms): 2,474 s on 32 vCPUs (AMD EPYC).", "r²SCAN relaxation of a doped cell in VASP (32 atoms): 589 s on 8 vCPUs (AMD EPYC).", "r²SCAN stress of the doped cell in VASP (32 atoms): 735 s on 16 vCPUs (AMD EPYC).", "r²SCAN stress of the undoped cell in VASP (32 atoms): 982 s on 16 vCPUs (AMD EPYC).", "r²SCAN bands of the doped cell in VASP (32 atoms): 550 s on 16 vCPUs (AMD EPYC).", "r²SCAN bands of the undoped cell in VASP (32 atoms): 866 s on 16 vCPUs (AMD EPYC).", "TASK bands of the doped cell in VASP (32 atoms): 1,008 s on 16 vCPUs (AMD EPYC).", "TASK bands of the undoped cell in VASP (32 atoms): 828 s on 16 vCPUs (AMD EPYC).", "LAK bands of the doped cell in VASP (32 atoms): 578 s on 16 vCPUs (AMD EPYC).", "LAK bands of the undoped cell in VASP (32 atoms): 733 s on 16 vCPUs (AMD EPYC).", "HSE06 bands of the doped cell in VASP (32 atoms): 1,392 s on 32 vCPUs (Intel Xeon).", "HSE06 bands of the undoped cell in VASP (32 atoms): 1,824 s on 32 vCPUs (AMD EPYC)."]}